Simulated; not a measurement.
{"formula": "ZrCr2", "space_group": "Fd-3m", "property": "the elastic constants, and the bulk, shear and Young's moduli", "method": {"name": "small strains, starting from the crystal as relaxed in MS2", "program": "VASP 6.6.1", "run_in": "MS2", "as_run": ["VASP strained the relaxed crystal, in MS2."], "in_general": "The cell is strained slightly along each independent direction, its atoms are relaxed, and the elastic constants are read from the stresses, in the ground state's own method and magnetic order. The moduli are Hill's means for a dense polycrystal at 0 K. They say how a perfect crystal gives at first, and nothing of when it yields or breaks. Our DFT code, VASP or ABINIT gives the forces and stresses, and our own scripts fit the constants to them. Outside our DFT code they also relax the atoms, and they correct VASP's stress for its cutoff."}, "notes": ["VASP strained the relaxed crystal, in MS2."], "structure": {"origin_choice": 2, "cell": {"a": 7.085}, "sites": [["Zr", "8a", 0.125, 0.125, 0.125], ["Cr", "16d", 0.5, 0.5, 0.5]], "relaxed_in": "MS2", "starting_structure": "a measured one from the Crystallography Open Database"}, "values": {"bulk_modulus_in_GPa": 193, "shear_modulus_in_GPa": 46, "Young's_modulus_in_GPa": 127}, "notes_on_the_results": {"notes": ["Elastic constants in GPa (atoms relaxed under strains of about 2%): C₁₁ = 241, C₁₂ = 170, C₄₄ = 54.0.", "A polycrystal, by Hill's mean: bulk modulus 193 GPa, shear modulus 45.6 GPa, Young's modulus 127 GPa, Poisson's ratio 0.39."]}, "run_times": {"this_calculation": ["The learned potential PET-OMat, finite-difference Hessian to precondition DFT's relaxation, 2 runs (6 atoms): 12 s each on 4 vCPUs (AMD EPYC).", "VASP, MS2 relaxation in a fixed cell for the elastic constants, 2 runs (6 atoms, 14×14×14 k-mesh): 16 min (3 steps) and 18 min (5 steps) on 32 vCPUs (AMD EPYC).", "Together these used 18 vCPU-hours."]}}